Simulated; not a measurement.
{"formula": "UO", "space_group": "R-3m", "property": "relaxed structure and ground state", "method": {"name": "r²SCANh", "program": "dft", "in_general": "The crystal is relaxed with density functional theory in a plane-wave PAW code, using r²SCANh, a hybrid of r²SCAN with a tenth of exact exchange, with spin. DFT starts from a learned potential's guess (PET-MAD or PET-OMat) where that lies near the starting structure, and from the starting structure too where the guess goes far. A few collinear magnetic orders are tried wherever a moment survives, and the relaxation keeps the starting symmetry unless such an order lowers it. All this is at 0 K, for perfectly ordered crystals, without zero-point energy, spin–orbit coupling, a Hubbard U or long-range dispersion forces. Here r²SCAN relaxes each crystal first and searches its magnetic orders. r²SCANh then relaxes it again on a coarser k-mesh, and its energy is corrected to the usual mesh by the change that r²SCAN shows between the two. That leaves an error of about 2 meV per atom in an insulator, and up to 20 in a metal. Where both functionals give a crystal no moments and a gap of over 0.15 eV, and r²SCAN shows that the coarser mesh displaces its structure, that is corrected in the same way.", "caveats": ["Elemental U has several states of the f electrons in r²SCANh, and we haven't checked that the lowest is found. So a formation energy is less sure than usual.", "The moments on uranium are the spins alone, without the orbital moment, which opposes the spin and is usually as large or larger. The real moments on uranium, and their order, may be quite different, and in many such metals they vanish.", "Rock-salt UO is known only with some C or N in place of O. This is the ideal pure compound."]}, "notes": ["The moments on uranium are the spins alone, without the orbital moment, which opposes the spin and is usually as large or larger. The real moments on uranium, and their order, may be quite different, and in many such metals they vanish.", "Uranium has no stable isotope, so this crystal is radioactive.", "r²SCANh began from r²SCAN's result, and ran on a coarser k-mesh. Its energy is corrected to the usual mesh by the change that r²SCAN shows between the two, which in a metal leaves it uncertain by 5 to 20 meV per atom.", "Elemental U has several states of the f electrons in r²SCANh, and we haven't checked that the lowest is found. So a formation energy is less sure than usual."], "structure": {"cell": {"a": 3.271, "c": 9.434}, "sites": [["U", "3a", 0, 0, 0], ["O", "3b", 0, 0, 0.5]], "relaxed_in": "r²SCANh", "starting_structure": "a calculated one from the Materials Project", "before_relaxation": {"space_group": "Fm-3m", "cell": {"a": 4.863}, "sites": [["U", "4a", 0, 0, 0], ["O", "4b", 0.5, 0.5, 0.5]]}}, "values": {"volume_Å3_per_atom": 14.56, "density_g_per_cm3": 14.48, "formation_energy_eV_per_atom": -2.692, "band_gap_eV": 0.0, "magnetic_order": "ferromagnetic", "net_spin_moment_μB_per_formula_unit": 2.2, "largest_atomic_spin_moment_μB": 1.79}, "notes_on_the_results": {"notes": ["Relaxed UO: space group R-3m, 2 atoms in the primitive cell, 14.56 Å³ per atom, 14.48 g/cm³", "The crystal began in space group Fm-3m with 2 atoms in the primitive cell, and lost some of that symmetry.", "Neighbours: U has 6 O at 2.46 Å and 6 U at 3.27 Å [UO₆ octahedron, angles 83 to 97°]. O has 6 U at 2.46 Å.", "Formation energy: −2.692 eV per atom, from α-U (space group Cmcm) and O₂ molecules.", "Magnetism: ferromagnetic, with a net moment of 2.20 μB per formula unit (μ₀M = 0.879 T). The pairs that O bridges at over 140° are U–O–U at 4.91 Å (180°). The moments within atomic spheres, whose radii are about 0.4 of each atom's shortest bond and so grow with it, are U 1.79, O −0.04 μB. This order is the lowest that a search in r²SCAN found from 21 collinear starts.", "r²SCAN had relaxed the crystal to 14.48 Å³ per atom.", "Band gap (r²SCANh): none, so it is a metal. The run keeps the crystal's symmetry, so it would miss a gap that needs orbitals or charges to order."]}, "run_times": {"this_calculation": ["The learned potential PET-OMat, first guess at the structure, which DFT may not use (2 atoms): 12 s on 4 vCPUs (AMD EPYC).", "r²SCAN single point, 30 runs: from 2 s (2 atoms, 9×9×9 k-mesh, light settings) to 55 s (2 atoms, 20×20×20 k-mesh, spin-polarised) on 4 vCPUs, summing to 6.1 min.", "r²SCAN single point, 2 runs (spin-polarised): 32 s (4 atoms, 4,000 k-points) and 36 s (8 atoms, 2,000 k-points) on 16 vCPUs (Intel Xeon).", "r²SCAN relaxation, 5 runs (spin-polarised): from 18 s (2 atoms, 15×15×15 k-mesh, 5 steps) to 2.1 min (2 atoms, 15×15×15 k-mesh, 11 steps) on 4 vCPUs, summing to 4.7 min.", "r²SCAN relaxation, 9 runs (spin-polarised): from 38 s (2 atoms, 20×20×20 k-mesh, 6 steps) to 5.9 min (4 atoms, 3,600 k-points, 9 steps) on 16 vCPUs, summing to 14 min.", "r²SCAN+U single point, 14 runs: from 3 s (2 atoms, 7×7×7 k-mesh, spin-polarised) to 36 s (8 atoms, 256 k-points, spin-polarised, light settings) on 4 vCPUs (Intel Xeon), summing to 2.3 min.", "r²SCAN+U single point (4 atoms, 4,000 k-points, spin-polarised): 33 s on 16 vCPUs (Intel Xeon).", "r²SCAN+U search for the lowest filling of the orbitals, 2 runs (spin-polarised, light settings): 4 s (4 atoms, 49 k-points) and 5 s (2 atoms, 5×5×5 k-mesh) on 4 vCPUs (Intel Xeon).", "r²SCANh single point, 2 runs (2 atoms, 12×12×12 k-mesh, spin-polarised): 10 to 22 min each on 16 vCPUs (Intel Xeon).", "PBEsol+U single point, 4 runs (2 atoms, 108 k-points, spin-polarised): 2 to 11 s each on 4 vCPUs (Intel Xeon), summing to 27 s.", "PBEsol+U search for the lowest filling of the orbitals (2 atoms, 108 k-points, spin-polarised, light settings): 8 s on 4 vCPUs (Intel Xeon).", "r²SCANh relaxation (2 atoms, 12×12×12 k-mesh, spin-polarised, 5 steps): 12 min on 16 vCPUs (Intel Xeon).", "Together these used 17 vCPU-hours."]}}